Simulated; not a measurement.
{"material": "amorphous SiO₂/largely crystalline HfO₂ with an oxide layer of 50% Sm and 50% Ti", "family": "dipole layers between amorphous silica and largely crystalline hafnia", "design": {"dopant": "Ti", "codopant": "Sm", "share": 50}, "added_cations_1e14_per_cm2": {"Sm": 3.63, "Ti": 3.63}, "method": "Learned potentials made this structure. NEP89 quenched the two films, and PET-MAD relaxed them, and then, with every mass set to 25 u, melted the middle of the stack at 5000 K, held it at 3200 K for 4.5 ps, cooled it to 1400 K in 9 ps and then to 100 K, and relaxed it. r²SCAN in our DFT code at 500 eV (PAW, Γ point, dipole correction) then relaxed it for up to 12 steps, towards 0.12 eV/Å. Atoms tagged 0 stayed where the potentials put them, and those tagged 2 moved as one body. The undoped stacks' and crystalline oxides' values were calculated beforehand in our DFT code, with the same PAW files. A threshold shift is the vacuum step of a blank, which is the same stack with a layer of HfO₂, less this stack's. The learned potential is poor for open 4f shells, so it melted Y in place of Sm, and only the DFT relaxation tells the two apart. There Sm is trivalent, with its 4f electrons held in the core, so their levels are left out of the gap.", "check_against_measurements": "This method missed its check: for six elements, differences between mean shifts were 0.32 V off, where 0.25 was allowed and predicting no change gives 0.44. That supports a large change's direction, and not its size. The other quantities are unchecked. No measured shift was compared for Sm. Measured with Ti alone, in other stacks: about +0.25 V for 1 nm of its oxide (Maeng et al., Applied Physics Letters 96, 082905, 2010).", "limits": "There is no silicon channel, gate metal or fixed charge, and the layer was put at the interface by hand. The potentials have no explicit long-range electrostatics. PET-MAD's energies favour large dipoles more than r²SCAN's do, so it probably exaggerates differences between layers. The slab's free faces can set its gap. The melt's height is fixed by an assumed volume for each oxide, which the added thickness mostly repeats.", "note": "This is one small glass. Its step scatters from glass to glass by 0.6 to 1.2 V, depending on the layer, so only the mean of many is a prediction. A state's shares are as our DFT code divides it among the atoms, and another division would give other shares.", "caution": "Some of these results are doubtful; see the notes after them.", "zero_of_the_shifts": "The blank only adds HfO₂ to HfO₂, which should shift nothing, yet its vacuum step lies 0.26 ± 0.05 V from that of the stack with no layer, for an unknown cause. So the zero of these shifts is unsure by about that much, and those from the blank were mostly more negative than the measured ones. This layer's mean shift is negative from the blank and positive from the stack with no layer, so the calculation doesn't show which way it moves a threshold.", "threshold_shift_of_all_cells_V": {"mean": -0.202, "standard_error": 0.065, "cells": 126, "mean_from_the_stack_with_no_layer": 0.062}, "r2SCAN": {"vacuum_step_hafnia_less_silica_eV": -0.767, "slab_gap_eV": 3.712, "highest_filled_state_shares": {"O": 0.95, "Si": 0.01, "Hf": 0.01, "Sm": 0.02, "Ti": 0.01}, "lowest_empty_state_shares": {"O": 0.21, "Si": 0.01, "Hf": 0.01, "Sm": 0.01, "Ti": 0.76}, "threshold_shift_V": -0.599, "largest_force_left_eV_per_angstrom": 0.08, "dopants": {"Sm": {"effective_coordination_number": 5.42, "oxygen_bond_angstrom": 2.308, "share_of_its_oxygens_on_Si": 0.6, "share_of_its_oxygens_on_Hf": 0.3}, "Ti": {"effective_coordination_number": 4.2, "oxygen_bond_angstrom": 1.857, "share_of_its_oxygens_on_Si": 0.33, "share_of_its_oxygens_on_Hf": 0.33}}, "Si_O_Si_bridges": 41, "oxygens_on_one_Si": 14, "O_O_bonds": 0}, "structure_from_the_learned_potentials": {"cell_angstrom": [10.5, 10.5, 29.0], "elements": "O O O O O Si Si O Si Si Si Si O O O O O O Si O O O Si O Si Si O Si Si O O O O O O Si O O O O Si O O O O Si Si Si O O O Si Si Si O O O O O O O Si O O O Si O O Si Si O O Hf O O O Hf Hf O O O O Hf O O Hf O O Hf O Hf O O O Hf O O O O O Hf Hf O O O O O O O Hf O O O O O O O Hf Hf Hf Hf O O O O O Hf O O Hf Hf O O Hf Hf O O Hf Hf O Hf Hf O O Sm O O Sm O Ti O O O O O O O Sm Ti O Ti Sm O Ti O O", "tags": "0001110111010010110000111011001110100011000101001010110000100111100011111221121121211121112222111222211222222112111211222111222222121121121112211111111111111111111111", "positions_angstrom": [[0.65, 7.372, 8.558], [7.923, 1.244, 8.786], [8.606, 9.774, 5.773], [2.183, 2.691, 13.08], [1.548, 1.11, 11.31], [7.487, 7.127, 9.927], [7.054, 9.508, 6.216], [6.229, 7.985, 10.375], [8.712, 2.61, 9.005], [5.162, 4.823, 12.292], [3.577, 5.791, 7.148], [1.462, 0.101, 16.781], [9.646, 9.429, 8.081], [1.666, 3.479, 5.221], [8.941, 7.845, 10.059], [0.365, 2.667, 7.319], [2.082, 5.248, 13.588], [1.748, 6.076, 11.06], [6.63, 6.561, 6.951], [2.725, 1.775, 6.843], [2.504, 6.864, 6.549], [7.392, 6.573, 8.396], [2.559, 2.387, 11.526], [2.31, 3.581, 10.455], [7.83, 4.383, 11.455], [6.426, 0.661, 8.524], [5.643, 0.528, 9.924], [1.605, 6.515, 12.68], [10.016, 9.482, 6.513], [9.395, 3.806, 5.449], [10.061, 1.862, 9.68], [7.668, 5.873, 10.918], [6.18, 0.499, 15.265], [0.58, 0.2, 6.33], [6.216, 0.487, 12.55], [1.262, 1.297, 7.333], [8.175, 3.65, 7.762], [7.003, 2.709, 5.522], [8.328, 3.46, 10.276], [4.377, 3.998, 13.458], [0.353, 3.848, 6.173], [1.536, 0.612, 8.761], [5.041, 6.431, 7.24], [4.121, 1.98, 11.449], [3.737, 4.37, 6.402], [6.527, 10.155, 13.972], [5.783, 1.675, 5.832], [3.136, 2.977, 5.837], [0.078, 6.806, 13.167], [4.432, 2.27, 5.104], [3.962, 9.963, 11.799], [7.929, 3.869, 6.175], [2.772, 5.134, 10.205], [0.586, 0.672, 10.048], [6.676, 9.743, 7.789], [6.801, 7.912, 6.046], [5.627, 1.62, 7.466], [6.175, 0.134, 5.39], [5.664, 6.193, 12.926], [0.434, 5.36, 6.789], [0.163, 8.031, 6.096], [10.164, 8.494, 9.287], [0.25, 9.607, 10.349], [6.343, 3.839, 11.837], [5.789, 8.69, 13.794], [0.928, 6.899, 7.002], [2.892, 5.455, 8.58], [7.207, 5.324, 6.064], [5.04, 0.62, 11.429], [2.809, 3.877, 14.03], [4.214, 5.328, 11.007], [3.056, 3.507, 15.546], [10.451, 2.494, 18.215], [1.478, 0.195, 21.883], [10.222, 8.3, 23.893], [6.708, 6.668, 20.154], [6.666, 8.002, 18.332], [3.225, 1.612, 22.366], [2.222, 0.048, 15.404], [10.424, 1.365, 20.077], [6.726, 0.242, 23.838], [10.391, 0.44, 16.902], [10.223, 6.86, 22.369], [3.166, 9.318, 20.031], [9.719, 5.26, 15.498], [8.484, 5.468, 19.759], [4.973, 7.975, 22.079], [3.185, 6.64, 20.206], [1.497, 10.469, 19.794], [6.715, 1.362, 20.242], [4.974, 9.448, 23.468], [8.485, 5.447, 21.883], [3.224, 0.243, 23.839], [8.471, 7.973, 22.081], [3.312, 2.752, 18.637], [7.912, 4.522, 17.992], [6.938, 2.792, 16.467], [6.72, 8.301, 23.896], [4.974, 2.726, 22.076], [6.726, 5.491, 23.838], [4.974, 4.198, 23.466], [1.346, 5.284, 19.689], [6.8, 7.791, 16.346], [10.227, 5.492, 23.843], [3.224, 5.493, 23.841], [3.225, 8.303, 23.894], [8.485, 0.195, 21.883], [1.476, 5.445, 21.884], [10.226, 0.241, 23.841], [10.182, 8.12, 17.901], [9.582, 2.814, 16.424], [8.475, 2.724, 22.081], [3.249, 4.151, 20.042], [6.664, 4.124, 20.085], [10.109, 8.37, 15.916], [1.474, 7.973, 22.082], [10.242, 6.489, 20.312], [3.268, 7.89, 18.59], [3.223, 6.863, 22.368], [6.722, 6.862, 22.369], [1.475, 9.448, 23.468], [4.999, 1.492, 18.364], [8.606, 6.996, 18.36], [6.755, 9.38, 19.936], [4.979, 0.199, 21.883], [10.226, 3.051, 23.89], [8.475, 9.447, 23.468], [6.723, 3.052, 23.892], [1.477, 2.724, 22.079], [1.477, 4.197, 23.468], [8.452, 0.032, 19.701], [3.227, 3.051, 23.892], [8.225, 9.541, 17.888], [4.99, 5.318, 19.775], [6.724, 1.614, 22.367], [10.042, 4.087, 19.5], [10.27, 9.345, 19.587], [8.478, 4.197, 23.468], [5.008, 0.0, 19.749], [4.913, 6.698, 18.3], [6.66, 2.768, 18.615], [10.226, 1.61, 22.366], [4.976, 5.448, 21.882], [3.166, 1.392, 20.218], [2.192, 9.997, 13.304], [1.882, 1.242, 18.001], [1.746, 9.285, 17.775], [4.79, 7.9, 11.93], [8.42, 1.65, 18.433], [9.121, 5.71, 13.907], [8.837, 4.342, 12.709], [4.885, 9.177, 18.192], [7.207, 5.076, 15.01], [1.38, 6.816, 18.275], [0.186, 9.57, 13.301], [2.59, 7.799, 12.846], [8.181, 7.266, 13.895], [8.147, 0.744, 16.279], [8.357, 4.188, 16.282], [4.829, 6.183, 15.492], [9.528, 8.619, 14.213], [5.196, 4.106, 15.756], [4.912, 3.98, 18.056], [6.273, 6.961, 14.867], [1.583, 3.769, 18.189], [8.177, 9.957, 14.236]]}, "structure_after_r2SCAN": {"cell_angstrom": [10.5, 10.5, 29.0], "elements": "O O O O O Si Si O Si Si Si Si O O O O O O Si O O O Si O Si Si O Si Si O O O O O O Si O O O O Si O O O O Si Si Si O O O Si Si Si O O O O O O O Si O O O Si O O Si Si O O Hf O O O Hf Hf O O O O Hf O O Hf O O Hf O Hf O O O Hf O O O O O Hf Hf O O O O O O O Hf O O O O O O O Hf Hf Hf Hf O O O O O Hf O O Hf Hf O O Hf Hf O O Hf Hf O Hf Hf O O Sm O O Sm O Ti O O O O O O O Sm Ti O Ti Sm O Ti O O", "tags": "0001110111010010110000111011001110100011000101001010110000100111100011111221121121211121112222111222211222222112111211222111222222121121121112211111111111111111111111", "positions_angstrom": [[0.65, 7.372, 8.558], [7.923, 1.244, 8.786], [8.606, 9.774, 5.773], [2.082, 2.77, 13.05], [1.475, 1.198, 11.282], [7.497, 7.162, 9.907], [7.054, 9.508, 6.216], [6.265, 8.08, 10.284], [8.672, 2.628, 9.024], [5.061, 4.957, 12.243], [3.577, 5.791, 7.148], [1.334, 0.492, 16.716], [9.646, 9.429, 8.081], [1.666, 3.479, 5.221], [8.965, 7.835, 10.062], [0.365, 2.667, 7.319], [1.857, 5.347, 13.474], [1.672, 6.234, 10.975], [6.63, 6.561, 6.951], [2.725, 1.775, 6.843], [2.504, 6.864, 6.549], [7.392, 6.573, 8.396], [2.44, 2.504, 11.486], [2.131, 3.707, 10.454], [7.737, 4.414, 11.455], [6.426, 0.661, 8.524], [5.571, 0.594, 9.871], [1.454, 6.658, 12.592], [10.016, 9.482, 6.513], [9.395, 3.806, 5.449], [10.047, 1.908, 9.66], [7.612, 5.902, 10.898], [5.969, 0.76, 15.134], [0.58, 0.2, 6.33], [6.079, 0.724, 12.452], [1.262, 1.297, 7.333], [8.175, 3.65, 7.762], [7.003, 2.709, 5.522], [8.226, 3.445, 10.302], [4.187, 4.182, 13.372], [0.353, 3.848, 6.173], [1.536, 0.612, 8.761], [5.041, 6.431, 7.24], [4.009, 2.156, 11.315], [3.737, 4.37, 6.402], [6.35, 10.396, 13.866], [5.783, 1.675, 5.832], [3.136, 2.977, 5.837], [-0.081, 6.984, 13.0], [4.432, 2.27, 5.104], [3.837, 10.137, 11.675], [7.929, 3.869, 6.175], [2.675, 5.221, 10.186], [0.553, 0.7, 10.027], [6.676, 9.743, 7.789], [6.801, 7.912, 6.046], [5.627, 1.62, 7.466], [6.175, 0.134, 5.39], [5.584, 6.332, 12.84], [0.434, 5.36, 6.789], [0.163, 8.031, 6.096], [10.175, 8.501, 9.288], [0.263, 9.625, 10.332], [6.229, 3.933, 11.841], [5.63, 8.924, 13.668], [0.928, 6.899, 7.002], [2.892, 5.455, 8.58], [7.207, 5.324, 6.064], [4.913, 0.79, 11.335], [2.626, 4.022, 13.961], [4.126, 5.425, 10.948], [2.866, 3.729, 15.492], [10.322, 2.887, 18.126], [1.342, 0.616, 21.745], [10.086, 8.721, 23.755], [6.574, 7.079, 20.009], [6.53, 8.389, 18.215], [3.089, 2.033, 22.229], [2.103, 0.412, 15.354], [10.299, 1.767, 19.963], [6.591, 0.663, 23.7], [10.265, 0.795, 16.834], [10.087, 7.281, 22.232], [3.044, 9.721, 19.907], [9.592, 5.618, 15.365], [8.352, 5.868, 19.624], [4.838, 8.396, 21.942], [3.052, 7.048, 20.07], [1.367, 10.859, 19.689], [6.574, 1.762, 20.114], [4.839, 9.869, 23.33], [8.35, 5.867, 21.746], [3.089, 0.664, 23.702], [8.336, 8.393, 21.944], [3.174, 3.159, 18.531], [7.764, 4.919, 17.852], [6.841, 3.124, 16.367], [6.585, 8.722, 23.758], [4.838, 3.147, 21.938], [6.59, 5.912, 23.701], [4.839, 4.619, 23.329], [1.215, 5.697, 19.559], [6.693, 8.121, 16.216], [10.092, 5.912, 23.705], [3.089, 5.914, 23.703], [3.09, 8.723, 23.756], [8.35, 0.616, 21.746], [1.341, 5.866, 21.746], [10.091, 0.661, 23.703], [10.04, 8.516, 17.809], [9.489, 3.192, 16.319], [8.339, 3.144, 21.943], [3.121, 4.561, 19.927], [6.547, 4.53, 19.967], [9.946, 8.711, 15.809], [1.338, 8.394, 21.945], [10.109, 6.907, 20.167], [3.138, 8.286, 18.464], [3.087, 7.284, 22.231], [6.586, 7.283, 22.232], [1.339, 9.869, 23.331], [4.87, 1.892, 18.235], [8.472, 7.381, 18.23], [6.618, 9.781, 19.812], [4.844, 0.62, 21.745], [10.091, 3.472, 23.753], [8.339, 9.868, 23.331], [6.587, 3.473, 23.754], [1.342, 3.144, 21.941], [1.341, 4.618, 23.33], [8.322, 0.423, 19.588], [3.091, 3.472, 23.755], [8.099, 9.91, 17.785], [4.862, 5.719, 19.645], [6.588, 2.034, 22.23], [9.898, 4.493, 19.383], [10.128, 9.746, 19.491], [8.342, 4.618, 23.33], [4.871, 0.397, 19.615], [4.777, 7.087, 18.16], [6.539, 3.149, 18.518], [10.09, 2.031, 22.229], [4.84, 5.869, 21.744], [3.032, 1.798, 20.09], [2.085, 10.164, 13.281], [1.75, 1.645, 17.9], [1.607, 9.676, 17.696], [4.654, 8.027, 11.741], [8.303, 2.048, 18.345], [8.951, 5.957, 13.768], [8.719, 4.426, 12.728], [4.76, 9.572, 18.064], [7.104, 5.401, 14.881], [1.255, 7.21, 18.142], [0.004, 9.794, 13.168], [2.449, 7.914, 12.808], [8.035, 7.547, 13.712], [8.023, 1.086, 16.122], [8.242, 4.536, 16.17], [4.683, 6.54, 15.346], [9.338, 8.888, 14.106], [5.049, 4.402, 15.655], [4.793, 4.372, 17.972], [6.163, 7.269, 14.754], [1.445, 4.172, 18.098], [7.996, 10.22, 14.098]]}, "notes_on_the_results": {"known_limit": "Where our DFT code holds a lanthanide's 4f shell in the core, it uses pslibrary's PAW files with an added f projector. That projector was set by agreement with VASP, so a repeat in VASP isn't wholly independent. "}, "run_times": ["melt and quench of 2 cells with the learned potential PET-MAD, 64 runs (166 atoms): 2,433 to 7,972 s each on 4 vCPUs (AMD EPYC, Intel Xeon).", "r²SCAN relaxation in our DFT code, 128 runs (166 atoms): 126 to 1,040 s each on 16 vCPUs (AMD EPYC, Intel Xeon).", "HSE06 single point in our DFT code, 4 runs (166 atoms): 474 to 921 s each on 16 vCPUs (AMD EPYC)."]}